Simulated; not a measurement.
{"formula": "KCuPO4", "space_group": "Cmce", "property": "orbital make-up of the electronic states", "method": {"name": "r²SCAN+U (U = 3 eV on Cu), with Löwdin's projections of the states", "program": "our DFT code", "known_error": "In our tests on eleven compounds of Cr to Ni, VASP's U, which acts on other orbitals than our DFT code's, gave the d states 1 to 9 points more of the valence edge, in one made the lowest empty state another band's, and moved the d states' centre up by up to 0.4 eV and the anion's p down by up to 0.6 in the five where those were compared, while another choice of orbitals often changes a share by 10 to 60% of itself."}, "notes": ["Our DFT code projects the states on free atoms' orbitals, made orthogonal by Löwdin's method, and our own script averages over energy, so counts and shares are approximate.", "A shell's centre is the mean energy of the middle 80% of its filled states, over all its element's atoms, and its marks are the means around their 10% and 90% points. Its count includes its share of the bonds, so a formally empty shell has one too.", "What a shell has below the lowest energy that is counted, as in the 2s bands of N, O and F, is left out, so its count can be short.", "Energies are from the valence-band top, and states are counted down to −12 eV, or −17 for K 3p. A shell may have gaps between its marks, so its centre is a mean and needn't be a level. Weight in a distant band can pull a mark far out, and the centre too.", "The U lowers the filled states of the shell that it acts on and raises the empty ones, so these figures depend on its size.", "The shares of the highest filled and the lowest empty state are means over any states that are degenerate with them. Those within 0.3 eV can differ, since a flatter band nearby can outweigh that state.", "The rest of the states lies in shells that aren't named, such as most elements' outer s, or in no orbital, as between the atoms. Most metals' empty p shells aren't projected on, so their neighbours' counts and shares take in part of that weight.", "The remaining notes are on the crystal's structure and ground state.", "In our tests on ten oxides and oxychlorides of divalent Cu, the gap in r²SCAN with a U missed measured ones by 0.4 eV on average, and was from 1.0 too narrow to 0.4 too wide.", "r²SCAN+U can choose the wrong magnetic order, or give one to a crystal that really has none."], "caution": "The crystal's structure or ground state is in some doubt; see the notes after the results.", "structure": {"cell": {"a": 7.037, "b": 6.509, "c": 17.829}, "sites": [["K", "8f", 0, 0.0159, 0.1715], ["Cu", "8c", 0.25, 0.25, 0], ["P", "8f", 0, 0.0182, 0.3941], ["O", "8f", 0, 0.0994, 0.3156], ["O", "8f", 0, 0.1988, 0.4545], ["O", "16g", 0.1815, 0.11, 0.5905]], "relaxed_in": "r²SCAN+U (U = 3 eV on Cu)", "starting_structure": "a calculated one from the Materials Cloud three-dimensional crystals database, as copied in the data set Massive Atomic Diversity"}, "values": {"filled_shells": {"K 3p": {"electrons_per_atom": 6.0, "centre_eV": -11.26, "lower_mark_eV": -11.3, "upper_mark_eV": -11.2}, "Cu 3d": {"electrons_per_atom": 9.2, "centre_eV": -3.46, "lower_mark_eV": -5.7, "upper_mark_eV": -1.7}, "P 3p": {"electrons_per_atom": 1.1, "centre_eV": -5.01, "lower_mark_eV": -6.7, "upper_mark_eV": -2.2}, "O 2p": {"electrons_per_atom": 5.1, "centre_eV": -2.89, "lower_mark_eV": -6.6, "upper_mark_eV": -0.6}}, "shares_within_0.3_eV_of_the_valence_band_top_percent": {"O 2p": 81, "Cu 3d": 15, "the rest": 3}, "shares_within_0.3_eV_of_the_conduction_band_bottom_percent": {"Cu 3d": 64, "O 2p": 29, "P 3p": 1, "the rest": 6}, "shares_of_the_highest_filled_state_percent": {"O 2p": 84, "Cu 3d": 13, "the rest": 3}, "shares_of_the_lowest_empty_state_percent": {"Cu 3d": 65, "O 2p": 28, "P 3p": 1, "the rest": 6}}, "ground_state": {"method": "r²SCAN+U", "program": "our DFT code", "energy_above_hull_meV_per_atom": 0, "magnetic_order": "antiferromagnetic"}, "notes_on_the_results": {"notes": ["The highest energy at which K 3p holds most of the states is −11.21 eV, and the next band begins 2.75 eV above that.", "The remaining notes are on the crystal's structure and ground state.", "The electrons with a U may settle in several states, and this is the lowest that a search found in this cell."]}, "run_times": {"this_property": ["Our DFT code, r²SCAN+U single point with density of states (28 atoms, 108 k-points, 576-point k-mesh for the density of states, spin-polarised): 12 min on 16 vCPUs (AMD EPYC)."]}}